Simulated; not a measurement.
{"formula": "Rb2TlNbS4", "space_group": "I-4", "property": "effective masses", "method": {"name": "r²SCAN+rVV10 without spin–orbit coupling or phonons, as the bare bands' conductivity masses, averaged over each edge's carriers at 300 K", "program": "The DFT code and BoltzTraP2 26.3.1", "known_error": "In our tests against HSE06 with spin–orbit coupling, r²SCAN's mean masses were 8% off for the electrons of 12 semiconductors and 13% off for the holes of nine, which were mostly too light."}, "notes": ["A carrier's mass is the harmonic mean over directions.", "The distance to the next band is the least at one k-point, among the states within 0.1 eV of the edge.", "Spin–orbit coupling on its heavy atoms can change the masses markedly.", "Coordinates of k are in the reciprocal axes of the conventional cell.", "The remaining notes are on the crystal's structure and ground state.", "The gap in r²SCAN+rVV10 is typically 20 to 30% too narrow, by our tests."], "values": {"electron_mass_mₑ": 1.4, "electron_masses_by_direction_mₑ": {"in the ab plane": 0.96, "along c": 7.7}, "electron_density_of_states_mass_mₑ": 2.3, "effective_density_of_conduction_states_at_300_K_per_cm3": 8.9e+19, "conduction_bottom_at": "zone-boundary point k = (0, 0, 1)", "distance_to_the_next_conduction_band_eV": 0.79, "hole_mass_mₑ": 2.9, "hole_masses_by_direction_mₑ": {"in the ab plane": 3.0, "along c": 2.5}, "hole_density_of_states_mass_mₑ": 3.7, "effective_density_of_valence_states_at_300_K_per_cm3": 1.8e+20, "valence_top_at": "Γ", "distance_to_the_next_valence_band_eV": 0.94}, "structure": {"cell": {"a": 8.019, "c": 8.273}, "sites": [["Rb", "2a", 0, 0, 0], ["Rb", "2c", 0, 0.5, 0.25], ["Tl", "2b", 0, 0, 0.5], ["Nb", "2d", 0, 0.5, 0.75], ["S", "8g", 0.158, 0.3237, 0.5965]], "relaxed_in": "r²SCAN+rVV10", "starting_structure": "a calculated one from the Alexandria database"}, "ground_state": {"method": "r²SCAN+rVV10", "program": "dft", "energy_above_hull_meV_per_atom": 88, "magnetic_order": "none"}, "run_times": {"this_property": ["r²SCAN+rVV10 single point with band energies (8 atoms, 32 k-points, bands at 32 k-points): 6 s on 4 vCPUs (AMD EPYC).", "r²SCAN+rVV10 single point with band energies, 4 runs (8 atoms, 32 k-points): from 9 s (bands at 220 k-points) to 18 s (bands at 320 k-points) on 16 vCPUs, summing to 51 s.", "BoltzTraP2, band interpolation and Boltzmann transport (8 atoms, 2 bands, 471 irreducible k-points): 4 s on 4 vCPUs (AMD EPYC).", "Together these used 14 vCPU-minutes."]}}